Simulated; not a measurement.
{"formula": "GeO2", "space_group": "I-4m2", "property": "spin–orbit splittings at the band edges", "method": {"name": "r²SCAN with spin–orbit coupling", "program": "dft", "known_error": "In our tests on 11 semiconductors with no atom heavier than tellurium, r²SCAN's split-off energies were typically 5% under the measured ones (in Carrier and Wei, arXiv:cond-mat/0403409), while its gaps are usually too narrow, and its spin splittings have had only one test against measurement (Sakano et al., arXiv:1205.3005)."}, "notes": ["The bands, and so the gap, were made self-consistent with spin–orbit coupling, with no atom moved.", "The remaining notes are on the crystal's structure and ground state.", "The gap in r²SCAN is typically 20 to 30% too narrow, by our tests."], "values": {"r²SCAN_gap_without_the_coupling_eV": 4.51, "r²SCAN_gap_with_the_coupling_eV": 4.51, "valence_top_at": "Γ", "conduction_bottom_at": "Γ", "valence_spin_splitting_meV": 0, "valence_spin_splitting_coefficient_α_eV_Å": "under 0.05", "conduction_spin_splitting_meV": 0, "conduction_spin_splitting_coefficient_α_eV_Å": "under 0.05"}, "measured": ["Measured on GeO2 (rutile, P42/mnm): band gap 4.6 eV.", "Measured on GeO2 (rutile, P42/mnm): band gap 4.68 eV (10 K, optical absorption)."], "structure": {"cell": {"a": 9.017, "c": 5.05}, "sites": [["Ge", "8g", 0.175, 0.175, 0], ["O", "8h", 0.1937, 0.6937, 0.25], ["O", "8i", 0.1967, 0, 0.1439]], "relaxed_in": "r²SCAN", "starting_structure": "a calculated one from the Alexandria database"}, "ground_state": {"method": "r²SCAN", "program": "dft", "energy_above_hull_meV_per_atom": 86, "magnetic_order": "none"}, "notes_on_the_results": {"notes": ["Without the coupling, neither edge is a threefold level that lies clear of the other bands, so no split-off energy is given.", "Spins at the valence edge: the band's two branches lie within 1 meV of each other. Near Γ they have no splitting that is linear in k, or one with a coefficient under 0.05 eV Å.", "Spins at the conduction edge: the band's two branches lie within 1 meV of each other. Near Γ they have no splitting that is linear in k, or one with a coefficient under 0.05 eV Å.", "The remaining notes are on the crystal's structure and ground state.", "The crystal's relaxation began in space group I-4 with 12 atoms in the primitive cell, and ended within 0.03 Å of the higher symmetry of space group I-4m2.", "The crystal lies 86 meV per atom above another structure of this formula, one from the Materials Project in space group P4_2/mnm."]}, "run_times": {"this_property": ["r²SCAN+SOC single point with band energies (12 atoms, 45 k-points, with a search for the band edges over many further k-points): 30 s on 16 vCPUs (AMD EPYC)."]}}